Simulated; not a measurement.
{"formula": "Ba3Mn2S7", "space_group": "I4/mmm", "property": "Bader charges", "method": {"name": "r²SCAN, with Bader's analysis of the density", "program": "our DFT code", "known_error": "In our tests on over 100 crystals, our DFT code's and VASP's mean charges of an element differed by 0.01 e in the median, and by about 0.3 e at most, in perchlorates, where our DFT code's match a calculation with all the electrons."}, "notes": ["Sites are numbered by element in the order of the structure's list, and are given only where an element's atoms differ by 0.05 e or more.", "A Bader charge is not an oxidation state: in a salt it's usually smaller, and in an alloy it also counts how the atoms share the space.", "Our own script averages the atoms' charges, and gives any maximum of the density on a bond between two like atoms of a non-metal or metalloid to those atoms.", "Electrons between the atoms, as in an electride, count as an atom's unless the density has a maximum there.", "The remaining notes are on the crystal's structure and ground state.", "Without a U, r²SCAN can turn an insulating sulfide or selenide with moments into a metal, as r²SCAN did GaV₄S₈ in our tests, though most such metals had no gap in HSE06 either.", "r²SCAN can give a metal moments that are too large, or that the real one lacks, and can choose the wrong order."], "caution": "The crystal's structure or ground state is in some doubt; see the notes after the results.", "values": {"mean_charges_e": {"Ba": 1.5, "Mn": 1.33, "S": -1.02}, "charges_of_unlike_sites_e": {"S1": -0.86, "S2": -1.18, "S3": -0.99}, "mean_basin_volumes_Å3": {"Ba": 25.7, "Mn": 9.6, "S": 26.8}}, "structure": {"cell": {"a": 4.768, "c": 24.994}, "sites": [["Ba", "2a", 0, 0, 0], ["Ba", "4e", 0, 0, 0.1793], ["Mn", "4e", 0, 0, 0.3991], ["S", "2b", 0, 0, 0.5], ["S", "4e", 0, 0, 0.3059], ["S", "8g", 0, 0.5, 0.0916]], "relaxed_in": "r²SCAN", "starting_structure": "a calculated one from the Alexandria database"}, "ground_state": {"method": "r²SCAN", "program": "our DFT code", "energy_above_hull_meV_per_atom": 80, "magnetic_order": "ferromagnetic", "kind_of_order_is_decided_in_this_method": false}, "notes_on_the_results": {"notes": ["The remaining notes are on the crystal's structure and ground state.", "The magnetic order is undecided, since the lowest states are too close to rank with confidence."]}, "run_times": {"this_property": ["Our DFT code, r²SCAN single point with Bader charges (12 atoms, 324 k-points, spin-polarised): 27 s on 16 vCPUs (AMD EPYC)."]}}